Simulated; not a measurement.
{"formula": "BaWO4", "space_group": "I4_1/a", "property": "the gap and the moments in HISS, a hybrid with two range separations", "method": {"name": "a middle-range hybrid, starting from the crystal as relaxed in r²SCAN", "program": "dft", "run_in": "HISS", "in_general": "HISS has exact exchange only at middle range (Lucero et al., 2012). Spin–orbit coupling and zero-point motion are left out. Allowing for those, in our tests it usually beat HSE06 in main-group semiconductors above 1.5 eV (tetrahedral ones mostly within 0.3), copper and silver halides, and wide-gap ionic crystals, though there it stays too narrow. Narrower gaps were too wide, and transition-metal oxides' by up to 3 eV. The DFT code gives the levels and the moments, and our own scripts find the band edges among them.", "caveats": ["The authors of HISS fitted its three parameters partly to the band gaps of a small set of solids, and this crystal may have been among them."]}, "notes": ["The DFT code calculated the crystal as relaxed in r²SCAN, with no atom moved, in HISS, which has exact exchange only at middle range, on PBE: at most 36%, where two electrons are 0.8 Å apart, and none where they meet or are far apart."], "structure": {"origin_choice": 2, "cell": {"a": 5.644, "c": 12.687}, "sites": [["Ba", "4a", 0, 0.25, 0.125], ["W", "4b", 0, 0.25, 0.625], ["O", "16f", 0.125, 0.0196, 0.7036]], "relaxed_in": "r²SCAN", "starting_structure": "a calculated one from the Materials Project"}, "values": {"band_gap_by_HISS_in_eV": 7.12, "excess_of_the_least_direct_gap_over_the_band_gap_by_HISS_in_eV": 0.05}, "notes_on_the_results": {"notes": ["Band gap (HISS): 7.12 eV, indirect, from Γ to the zone-boundary point k = (0, 0, 1). The least direct gap is 7.17 eV, at Γ. r²SCAN's own gap is 5.25 eV, and its least direct gap is 5.29 eV. Here k is in the reciprocal axes of the conventional cell."]}, "run_times": {"this_calculation": ["HISS single point with band energies (12 atoms, 32 k-points, bands at 5 k-points): 45 s on 16 vCPUs (AMD EPYC)."]}}